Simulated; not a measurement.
{"formula": "Mg3WO6", "space_group": "R-3", "property": "point defect", "of": {"defect": "N on O's site", "site": ["O", "18f", 0.0211, 0.1862, 0.8859]}, "method": {"name": "r²SCAN supercell at one k-point, searched from several starting structures in PBEsol, relaxed in VASP, given its energies by single points in our DFT code, corrected for its size, and set against HSE06's band edges", "program": "VASP 6.6.1 for the supercells' structures, with our DFT code for their energies, our DFT code for the band edges and the permittivity, and pydefect 0.10.1 for the correction", "known_error": "Twenty-four acceptors' levels were 0.26 eV from measured ones on average, and mostly too deep; formation energies were 0.5 eV off for Schottky and Frenkel pairs, nearly all in halides, and a like calculation of neutral oxygen vacancies was 0.8 eV off. All those tests but the oxygen vacancies' had VASP's energies for the supercells, and not our DFT code's. The cells weren't relaxed again in our DFT code, which would usually change the energies only slightly. A capture's relaxation and emission peak are more sensitive to that."}, "notes": ["The remaining notes are on the crystal's structure and ground state.", "In a wide-gap oxide of Ti, V, Nb, Ta, Mo or W, the gap in r²SCAN is typically 0 to 15% below the measured edge of absorption, by our tests.", "With spin–orbit coupling a gap in r²SCAN is usually too narrow, so it needn't be nearer the real one than the gap without."], "caution": "Some of these results are doubtful; see the notes after them.", "structure": {"cell": {"a": 8.619, "c": 10.155}, "sites": [["Mg", "18f", 0.0423, 0.2698, 0.2075], ["W", "3a", 0, 0, 0], ["W", "3b", 0, 0, 0.5], ["O", "18f", 0.0211, 0.1862, 0.8859], ["O", "18f", 0.0248, 0.1979, 0.3974]], "relaxed_in": "r²SCAN", "starting_structure": "a calculated one from the Alexandria database"}, "values": {"host_band_gap_eV": 4.81, "stable_charges": null, "transition_levels": [{"charges": "+3/+2", "above_valence_band_eV": null, "below_conduction_band_eV": null}, {"charges": "+2/+1", "above_valence_band_eV": null, "below_conduction_band_eV": null}, {"charges": "+1/-1", "above_valence_band_eV": 1.89, "below_conduction_band_eV": 2.91}], "formation_energy_with_fermi_level_at_valence_band_top_eV": {"+3": null, "+2": null, "+1": null, "0": 3.2, "-1": 5.0}, "formation_energy_with_fermi_level_in_mid_gap_eV": 2.6, "growth_for_these_energies": {"favours_the_defect": "most", "chemical_potentials_from_elements_at_0_K_eV": {"N": -1.03, "O": -3.33}, "in_equilibrium_with": ["the phases into which the crystal would decompose, in its place", "N₂ gas at 1000 K and 1 bar", "elemental W", "solid MgO from the Materials Project", "solid MgWO₄ from the Materials Project"]}, "unpaired_electrons": {"+3": null, "+2": null, "+1": null, "-1": 0}, "capture_of_a_carrier": {"charge_before": 0, "captures": "electron", "zero_phonon_line_eV": 3.0, "relaxation_energy_eV": 1.46, "mean_phonon_energy_meV": 64, "huang_rhys_factor": null, "classical_barrier_to_nonradiative_capture_eV": null, "emission_peak_if_radiative_eV": 1.54, "emission_width_at_300_K_eV": 0.79}}, "ground_state": {"method": "r²SCAN", "program": "our DFT code", "energy_above_hull_meV_per_atom": 33, "magnetic_order": "none"}, "notes_on_the_results": {"notes": ["Charges from +3 to −1 were calculated, in a supercell of 80 atoms whose images lie 10.2 Å apart. There, at one mean-value k-point, away from Γ, VASP relaxed 19 defect structures with PBEsol, and then, with r²SCAN, the best at each charge that the defect held. A relaxation stops, often at its first step in the second functional, once it is predicted to gain under 4 meV more in the first or 8 meV in the second, and that gain is counted. One that runs out of steps may have up to 50 meV left. The size correction (after Kumagai and Oba) uses a static permittivity of 15 to 22 by axis. Of two sites it is on the one that is lowest at a charge of −1, by 0.10 eV in PBEsol. Its other charges were started only there, and on another site its levels may differ.", "Aligned by the mean electrostatic potential, HSE06's valence-band top lies 0.76 eV below r²SCAN's, and its conduction-band bottom 0.40 eV above r²SCAN's, whose gap is 3.65 eV with the supercell's settings. These values leave out spin–orbit coupling, which narrows the ground state's gap by 0.10 eV. Unless it is said below, a deep level stays put while those edges move, so its depth changes by that edge's shift.", "The formation energies and levels are from single points in our DFT code with r²SCAN, at the same k-point, on the structures that VASP relaxed: the perfect cell's and the defect's at charges of +3, +2, +1, 0 and −1. The elements' energies are our DFT code's too, as the chemical potentials are. The structures, the spins, the orbitals that decide which states count and the relaxation that follows a capture are VASP's. So are r²SCAN's own gap and band edges above, and the energy by which the perfect crystal traps a carrier, which therefore compares only roughly with the energies here.", "The level (+1/−1) takes more than one electron at once, but there the charge 0 lies 0.09 eV higher, so near that a negative U isn't shown.", "At a charge of −1, it has 1 W at 1.79 Å and 3 Mg at 2.02 to 2.25 Å, where O had 1 W at 1.91 Å and 3 Mg at 2.03 to 2.20 Å. At a charge of +1, it has 1 O at 1.51 Å, 1 W at 1.89 Å and 2 Mg at 2.16 to 2.20 Å, where O had 1 W at 1.91 Å and 3 Mg at 2.03 to 2.20 Å (of which 1 Mg is now 3.07 Å away), and lies 0.8 Å off the site. At a charge of +2, with one unpaired electron and 64% of the atoms' spin on one N, it has 1 O at 1.36 Å, 1 W at 2.00 Å and 1 Mg at 2.01 Å, where O had 1 W at 1.91 Å and 3 Mg at 2.03 to 2.20 Å (of which 2 Mg are now 3.31 to 3.58 Å away), and lies 1.5 Å off the site. At a charge of +3, it has 1 O at 1.27 Å, 1 W at 2.02 Å and 1 Mg at 2.09 Å, where O had 1 W at 1.91 Å and 3 Mg at 2.03 to 2.20 Å (of which 2 Mg are now 3.58 to 3.71 Å away), and lies 1.7 Å off the site.", "These energies put the crystal 33 meV per atom above its competing phases of other formulas, so it is taken as level with them, which narrows the chemical potentials' range or fixes them.", "At a charge of 0 the defect can capture an electron from the conduction-band bottom, which frees 3.00 eV. The atoms then move, by 2.7 amu^½ Å in mass-weighted distance, and give 1.46 eV to phonons, so the emission peaks at 1.54 eV. Of that relaxation, 0.41 eV is the correction for the cell's size, mostly for the ions' polarisation beyond it. The motion and its forces are only those within the cell. By the forces that set off that motion, the phonons' mean energy is 64 meV. That makes the band 0.72 eV wide at half its height in the cold, and 0.79 eV at 300 K. The classical barrier to capture and the Huang–Rhys factor are too sensitive to the small forces that were left on the initial structure to be given. Any error in HSE06's gap passes into these energies. This capture is at the level (0/−1), 1.80 eV above the valence-band top and 3.00 eV below the conduction-band bottom. That isn't among the levels above, since the state at a charge of 0 misses being stable by 0.09 eV where it comes nearest. In that state, with one unpaired electron and 62% of the atoms' spin on one N, it has 1 W at 1.94 Å and 3 Mg at 2.07 to 2.34 Å, where O had 1 W at 1.91 Å and 3 Mg at 2.03 to 2.20 Å. Stiff modes rule the phonons' mean energy, so a Huang–Rhys factor made from it would be a lower bound. The electron is taken from its band's edge, though by this method it first traps itself in this crystal, by 0.83 eV, which would lower the zero-phonon line by as much. In our tests in GaN, this method's emission peaks were 0.15 to 0.9 eV too low.", "N₂ and O₂ are taken as no richer than at 1000 K and 1 bar, and all else is at 0 K. With the Fermi level near enough to the valence-band top its energy is below zero, so it would form until it had pushed the Fermi level back.", "By this method, the last hole at a charge of +3 is bound hardly more deeply, if at all, than one that traps itself in the perfect crystal, which gains 1.02 eV with its self-interaction avoided. So it may belong or pass to the host, and that charge may not be stable. Only the nearest neighbours are listed, so longer bonds may be left out. In such a compound of W, HSE06's gap may be too wide as well as too narrow, and the levels' depths err with it. The edges' error also passes into the formation energies of charged states, and of those with a shallow or localised carrier.", "With two or more holes, this defect may have a lower structure than the search found, since the atoms around it can then bond or move in more ways than were tried. So the values that this is likeliest to change aren't given, and the others are for the structures that were found."]}, "run_times": {"this_property": ["Our DFT code, r²SCAN single point (20 atoms, 54 k-points): 12 s on 4 vCPUs (AMD EPYC).", "Our DFT code, HSE06 single point with band energies (20 atoms, 3×3×3 k-mesh, bands at 5 k-points): 60 s on 16 vCPUs (AMD EPYC).", "Our DFT code, r²SCAN single point with band energies (20 atoms, 108 k-points, bands at 4 k-points): 12 s on 4 vCPUs (AMD EPYC).", "Our DFT code, r²SCAN DFPT Γ-point phonons, permittivity and Born charges with their ground state (20 atoms, 54 k-points, further k-points of its own for the field's response): 34 s on 16 vCPUs (AMD EPYC).", "pydefect, finite-size charge corrections, 22 runs: 2 to 3 s each on 4 vCPUs, summing to 51 s.", "Our DFT code, r²SCAN single point, 6 runs (80 atoms, 1 k-point): from 15 s (charged cell) to 54 s on 4 vCPUs (Intel Xeon), summing to 2.5 min.", "Its runs, timed or not, include those on the perfect crystal, and any on an element, but not those behind its hull of competing phases."]}}